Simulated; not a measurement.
{"material": "amorphous Si₆₆Al₁₈La₁₆ oxynitride with 59% N", "family": "silicate glasses and oxynitrides", "design": {"base": "Si", "second": "La", "second_percent": 16, "third": "Al", "third_percent": 18, "fourth": null, "fourth_percent": 0, "nitrogen": 59}, "nominal_atomic_percent": {"Al": 7.46, "La": 6.63, "N": 34.55, "O": 24.01, "Si": 27.35}, "method": "One cell of this glass, which learned potentials quenched from the melt and DFT then relaxed. One cell's values scatter about the glass's. Springs kept the hot anions from pairing. So fast a quench leaves more disorder than a real glass has, and the composition may really crystallise or unmix. VASP then calculated the cells in r²SCAN+rVV10 at one k-point, without spin. A cell counts as relaxed if no force is over 0.15 eV/Å. A learned potential proposes how the ions follow a strain or a field, and directions in which it slides are pinned. That can leave one cell's modulus a fifth too high. The moduli are Voigt's averages, an upper bound. Neighbours are counted within 1.32 times the cation's usual distance to its three nearest anions, and their means are over the cations. The mean bond length averages each kind of bond's median. The formation energy is from the elements' crystals and molecules, whose runs had their own cutoff and k-meshes, with no correction. ε∞ and the Born charges are plain r²SCAN's. The spectrum is VASP's r²SCAN+U, with a U of 3 eV on La's 4f shell, in Dudarev's form. It is of independent electrons on a 2×2×2 mesh, with the empty bands raised by HSE06's shift from r²SCAN+U's levels. Tauc's line is fitted where α is 30,000 to 200,000 per cm, and no gap is given where it ends well below the cells' lowest transitions. The index is at 633 nm, from ε∞ in a finite field, with that spectrum's dispersion.", "check_against_measurements": {"summary": "Against measurements on dense films and bulk glasses of oxides and oxynitrides, this method's mean error, and its root-mean-square error in a change, were: density 1% low and 5% (45 cases); Young's modulus 18% low and 21% (29 cases); index 1% high and 3% (34 cases); dielectric constant κ 3% low and 37% (76 cases); Tauc gap 13% low and 23% (31 cases, and 1 with no value). Over amorphous materials of all sorts, they were 1% high and 2% for 50 bond lengths, and 1% high and 13% for 53 coordination numbers. No formation energy or thermal conductivity was compared. Those cases had no U on La, so the Tauc gap and the index with it haven't been compared with measurements.", "properties": {"density": {"bar": "met", "least_change_taken_as_resolved": "12%"}, "Young's modulus": {"bar": "missed, with an error in a change of 21% (23% among films), against a bar of 11% and 64% for predicting no change", "least_change_taken_as_resolved": "26%"}, "refractive index": {"bar": "missed, with an error in a change of 4.1% among films, against a bar of 3.5% and 19% for predicting no change", "least_change_taken_as_resolved": "7%"}, "dielectric constant κ": {"bar": "missed, with an error in a change of 37% (45% among films), against a bar of 15% and 90% for predicting no change", "least_change_taken_as_resolved": "45%"}, "Tauc gap": {"bar": "missed, with an error in a change of 23%, against a bar of 9% and 39% for predicting no change", "least_change_taken_as_resolved": "26%"}, "mean bond length": {"bar": "missed, with an error in a change of 2.7% among films, against a bar of 2% and 22% for predicting no change", "least_change_taken_as_resolved": "4%"}, "mean coordination number": {"bar": "missed, with an error in a change of 13% (15% among films), against a bar of 10% and 69% for predicting no change", "least_change_taken_as_resolved": "17%"}}}, "atoms_in_the_cell": {"Al": 7, "La": 7, "N": 34, "O": 24, "Si": 27}, "density_g_per_cm3": 3.576, "youngs_modulus_gpa": 124.083, "mean_coordination": 4.439, "mean_bond_length_angstrom": 1.955, "formation_energy_ev_per_atom": -2.008, "static_dielectric_constant": 9.964, "refractive_index": 1.918, "tauc_gap_ev": 4.306, "bulk_modulus_gpa": 87.62, "shear_modulus_gpa": 49.084, "electronic_dielectric_constant": 3.572, "hse06_gap_between_levels_at_gamma_ev": 3.892, "failures": [], "structure_from_the_learned_potential": {"cubic_cell_side_angstrom": 10.88, "positions_angstrom": {"Al": [[4.104, 9.177, 6.339], [10.826, 4.304, 1.262], [4.79, 5.162, 8.827], [3.485, 2.225, 6.543], [7.021, 1.921, 2.12], [2.019, 7.622, 2.842], [9.908, 2.567, 9.362]], "La": [[6.572, 0.792, 9.151], [5.213, 8.191, 9.915], [8.813, 3.06, 4.369], [10.457, 10.687, 2.179], [4.068, 0.759, 1.565], [8.092, 5.077, 10.744], [1.483, 4.198, 4.304]], "N": [[8.333, 9.339, 2.224], [9.331, 7.136, 3.794], [2.415, 2.122, 10.404], [6.443, 7.886, 3.834], [1.776, 3.087, 6.7], [7.622, 7.572, 6.456], [1.028, 5.433, 8.207], [2.459, 8.328, 6.785], [4.728, 9.57, 8.019], [8.071, 2.697, 9.06], [1.054, 10.292, 5.291], [3.56, 3.887, 8.47], [9.953, 4.442, 2.887], [1.146, 7.473, 4.425], [6.938, 3.504, 1.189], [10.106, 3.481, 7.581], [3.828, 1.228, 8.072], [7.413, 9.71, 10.38], [10.555, 5.298, 5.631], [8.831, 5.429, 8.0], [8.957, 10.235, 5.711], [5.142, 2.366, 10.222], [10.439, 6.131, 1.036], [5.522, 1.916, 3.203], [7.417, 7.253, 9.345], [4.791, 7.455, 6.052], [0.252, 1.414, 8.563], [3.531, 6.564, 8.699], [10.45, 8.007, 6.338], [3.955, 3.883, 1.187], [6.162, 5.335, 7.65], [4.965, 3.166, 5.893], [3.041, 1.836, 4.713], [10.56, 1.76, 5.543]], "O": [[7.976, 6.561, 1.922], [3.636, 8.354, 2.844], [5.761, 8.784, 1.442], [3.753, 10.226, 5.012], [6.522, 0.444, 1.233], [4.431, 10.516, 10.349], [8.863, 9.252, 8.194], [5.02, 6.268, 2.163], [0.846, 8.416, 1.658], [2.455, 5.889, 2.53], [7.542, 3.477, 6.402], [2.083, 0.096, 2.881], [6.444, 5.449, 5.047], [5.599, 5.109, 10.382], [2.03, 4.974, 10.599], [1.393, 3.416, 1.718], [9.808, 8.379, 10.538], [3.934, 4.221, 3.751], [0.267, 0.539, 0.217], [2.109, 10.457, 9.325], [10.151, 3.579, 10.731], [1.345, 7.425, 10.193], [2.891, 5.462, 6.31], [8.677, 1.536, 2.715]], "Si": [[8.933, 8.794, 6.608], [3.892, 5.123, 2.387], [6.3, 7.107, 5.377], [5.489, 3.665, 0.372], [5.149, 7.836, 2.68], [1.971, 6.156, 9.441], [0.324, 2.282, 7.063], [8.408, 3.718, 7.779], [2.288, 4.465, 7.495], [7.991, 7.9, 3.02], [4.537, 2.691, 4.275], [1.226, 0.859, 9.837], [6.102, 4.356, 6.233], [10.434, 5.176, 7.323], [3.407, 6.931, 6.922], [10.395, 0.103, 5.577], [2.426, 3.577, 0.471], [3.682, 10.583, 8.85], [7.131, 9.807, 1.156], [1.159, 8.576, 5.781], [8.443, 8.609, 9.633], [3.746, 2.413, 9.282], [10.5, 6.892, 5.015], [9.488, 6.02, 2.49], [0.147, 7.591, 0.41], [2.495, 0.208, 4.46], [7.486, 6.489, 7.827]]}}, "structure_relaxed_by_dft": {"cubic_cell_side_angstrom": 10.888, "positions_angstrom": {"Al": [[4.113, 9.178, 6.354], [10.837, 4.309, 1.261], [4.799, 5.167, 8.838], [3.506, 2.225, 6.55], [7.022, 1.926, 2.118], [2.014, 7.632, 2.852], [9.919, 2.56, 9.368]], "La": [[6.589, 0.806, 9.228], [5.242, 8.194, 9.916], [8.821, 3.077, 4.369], [10.456, 10.674, 2.162], [4.055, 0.756, 1.573], [8.106, 5.065, 10.748], [1.492, 4.186, 4.315]], "N": [[8.326, 9.357, 2.23], [9.333, 7.146, 3.791], [2.413, 2.128, 10.408], [6.442, 7.893, 3.838], [1.786, 3.079, 6.701], [7.631, 7.581, 6.462], [1.036, 5.432, 8.2], [2.468, 8.327, 6.786], [4.737, 9.564, 8.038], [8.084, 2.708, 9.071], [1.062, 10.304, 5.317], [3.577, 3.886, 8.46], [9.954, 4.459, 2.881], [1.136, 7.493, 4.429], [6.937, 3.508, 1.187], [10.121, 3.482, 7.574], [3.834, 1.225, 8.083], [7.41, 9.697, 10.394], [10.567, 5.29, 5.617], [8.846, 5.432, 7.986], [8.973, 10.237, 5.731], [5.137, 2.393, 10.234], [10.439, 6.132, 1.027], [5.517, 1.916, 3.189], [7.443, 7.246, 9.361], [4.793, 7.453, 6.052], [0.256, 1.412, 8.558], [3.53, 6.563, 8.705], [10.461, 7.998, 6.349], [3.949, 3.904, 1.188], [6.176, 5.34, 7.662], [4.979, 3.171, 5.889], [3.044, 1.843, 4.715], [10.568, 1.762, 5.54]], "O": [[7.976, 6.576, 1.907], [3.63, 8.368, 2.861], [5.746, 8.816, 1.454], [3.757, 10.235, 5.032], [6.538, 0.465, 1.201], [4.44, 10.534, 10.367], [8.888, 9.248, 8.213], [5.011, 6.286, 2.161], [0.854, 8.411, 1.653], [2.442, 5.897, 2.539], [7.55, 3.481, 6.41], [2.083, 0.086, 2.895], [6.459, 5.458, 5.056], [5.607, 5.124, 10.392], [2.022, 4.978, 10.61], [1.391, 3.419, 1.735], [9.813, 8.399, 10.568], [3.94, 4.23, 3.753], [0.257, 0.544, 0.202], [2.117, 10.465, 9.335], [10.169, 3.576, 10.735], [1.321, 7.422, 10.177], [2.89, 5.464, 6.307], [8.676, 1.543, 2.725]], "Si": [[8.948, 8.796, 6.624], [3.883, 5.136, 2.389], [6.308, 7.117, 5.382], [5.486, 3.683, 0.382], [5.146, 7.853, 2.692], [1.97, 6.154, 9.441], [0.328, 2.282, 7.061], [8.425, 3.721, 7.785], [2.295, 4.457, 7.495], [7.989, 7.91, 3.019], [4.542, 2.696, 4.273], [1.229, 0.861, 9.836], [6.11, 4.367, 6.241], [10.448, 5.179, 7.312], [3.41, 6.931, 6.925], [10.408, 0.104, 5.6], [2.422, 3.578, 0.48], [3.693, 10.587, 8.861], [7.125, 9.821, 1.16], [1.163, 8.58, 5.795], [8.457, 8.61, 9.65], [3.748, 2.418, 9.289], [10.505, 6.896, 5.015], [9.49, 6.034, 2.482], [0.144, 7.59, 0.407], [2.496, 0.207, 4.48], [7.504, 6.496, 7.834]]}}, "run_times": ["melt and quench on the learned potential PET-MAD-S 1.6 (with VASP's single points, to correct its pressure), 6 runs (94 to 101 atoms): 7,857 to 9,629 s each on 4 vCPUs (AMD EPYC).", "r²SCAN+rVV10 relaxation in VASP, 6 runs (94 to 101 atoms): 279 to 1,200 s each on 16 vCPUs (AMD EPYC, Intel Xeon).", "r²SCAN response to a field in VASP, 4 runs (94 to 99 atoms): 1,143 to 1,733 s each on 16 vCPUs (AMD EPYC).", "r²SCAN+rVV10 force constants in VASP, 4 runs (94 to 99 atoms): 530 to 850 s each on 16 vCPUs (AMD EPYC).", "r²SCAN+rVV10 elastic constants in VASP, 6 runs (94 to 101 atoms): 706 to 1,287 s each on 16 vCPUs (AMD EPYC, Intel Xeon).", "HSE06 levels in VASP, 4 runs (94 to 99 atoms): 148 to 177 s each on 16 vCPUs (AMD EPYC, Intel Xeon).", "r²SCAN+U levels in VASP, 4 runs (94 to 99 atoms): 139 to 204 s each on 4 vCPUs (AMD EPYC).", "r²SCAN+U optical spectrum in VASP, 4 runs (94 to 99 atoms): 506 to 809 s each on 16 vCPUs (AMD EPYC, Intel Xeon)."]}